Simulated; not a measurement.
{"formula": "ThRu2", "space_group": "Fd-3m", "property": "magnetocrystalline anisotropy and orbital moments", "method": {"name": "r²SCAN with spin–orbit coupling, in the projected form, by second variation, summed by tetrahedra, without the spins' canting", "program": "dft", "known_error": "On 20 ferromagnetic metals in our tests, given their measured structures and orders, it had the measured easy direction for 16 and the anisotropy constant within a factor of two for 10, but another order can reverse its sign. r²SCAN has no unique form for spins that can tilt. On 60 random magnets with small cells, in the DFT code but with smearing, older PAW data and coarser k-meshes, the spin–orbit part in its multicollinear form, which we trust less, differed from the projected form's by a median of 21%, and had the other sign for 6."}, "notes": ["With so heavy an element, second variation can be a third off a self-consistent result.", "The anisotropy is for 0 K, and includes the dipolar energy. We haven't tested the orbital moments against measurements.", "The remaining notes are on the crystal's structure and ground state.", "The magnetic orders were compared without spin–orbit coupling, which is strong on Ru, and can change which is lowest."], "caution": "The crystal's structure or ground state is in some doubt; see the notes after the results.", "values": {"anisotropy_constant_MJ_per_m3": -0.19, "anisotropy_energy_meV_per_magnetic_atom": -0.043, "easy_plane_at_right_angles_to": "[1 −1 −1]", "direction_is_clear_of_the_k_point_error": true, "orbital_moments_μB": {"spins along [1 −1 −1]": {"Th": -0.004, "Ru": 0.019}, "spins along [110]": {"Th": 0.002, "Ru": 0.017}}}, "structure": {"origin_choice": 2, "cell": {"a": 7.638}, "sites": [["Th", "8a", 0.125, 0.125, 0.125], ["Ru", "16d", 0.5, 0.5, 0.5]], "relaxed_in": "r²SCAN", "starting_structure": "a measured one from the Crystallography Open Database"}, "ground_state": {"method": "r²SCAN", "program": "dft", "energy_above_hull_meV_per_atom": 59, "magnetic_order": "ferrimagnetic", "kind_of_order_is_decided_in_this_method": false}, "notes_on_the_results": {"notes": ["In the calculated order, spins are parallel out to 2.70 Å, and opposed in half of the Ru–Ru pairs at 4.68 Å and in half at 5.40 Å. That leaves out the Ru atoms with smaller moments. The real crystal's pattern can be another.", "Spin–orbit coupling is added to the collinear state by second variation. In r²SCAN the spin moments within atomic spheres are Ru 0.37, 0.22 and −0.23 μB.", "The spins lie in the plane at right angles to [1 −1 −1]. Along [1 −1 −1] they cost 0.043 meV per magnetic atom more, so K = −0.187 MJ/m³, to within about 0.062 from the k-points and how they are summed. The order has less symmetry than the crystal, and these directions are for one of its domains.", "In meV per magnetic atom, the energy along [110] less that along [1 −1 −1] is made of −0.0266 from spin–orbit coupling in second variation with smearing, −0.0156 from removing the smearing and −0.0012 from the dipolar fields between the atoms (without a sample's shape). Half the change in each element's spin–orbit energy is Th +0.0183, Ru −0.0307. That splits what two elements cause together equally between them, and would add up to the first part if second order were exact. Here the shares add up to −0.0124, which is far from it, so they are at best a rough guide to which element causes the anisotropy.", "Orbital moments are means over a site's atoms, projected on orthogonalised (Löwdin) atomic orbitals, in second variation, and positive where parallel to the atom's spin.", "The dipolar part is summed over the spin density of the run without spin–orbit coupling. It leaves out each atom's field on itself, taking an atom to be all the points that lie nearest to it.", "In its projected form, r²SCAN sees the spin density only along the direction that is being tested, so a tilt of the spins away from that direction has no exchange field. Symmetry lets the spins cant when they lie along some of these directions. The projected form leaves out the energy of that canting, which can exceed the whole anisotropy, and reverse its sign.", "By the DFT code's own check, second variation's spin–orbit part may be off even in sign, through terms of higher order in the coupling or too coarse a k-mesh.", "The finest k-mesh has 1,568 points. The directions' energies are summed on it by tetrahedra, which have no smearing but converge more slowly with the k-mesh. The density, the spin and orbital moments and the elements' shares have a Gaussian smearing of 0.1 eV. The PAW data and the cutoff, of 495 eV, are the defaults of the DFT code.", "The remaining notes are on the crystal's structure and ground state.", "The magnetic order is undecided, since the lowest states are too close to rank with confidence. DFT often gives a metal weak moments that the real one lacks, so this one's may not be real.", "In its magnetic order, a distortion strains the crystal by up to 0.8%, which is averaged out in the structure that is given."]}, "run_times": {"this_property": ["r²SCAN single point (12 atoms, 196 k-points, spin-polarised): 2.8 min on 4 vCPUs (Intel Xeon).", "NumPy and SciPy, dipolar sum over the spin density: 14 s on 4 vCPUs (Intel Xeon).", "r²SCAN single point with force-theorem magnetic anisotropy, continued from the converged state (12 atoms, 196 k-points, 1,568-point k-mesh for the non-self-consistent bands, spin-polarised): 12 min on 4 vCPUs (Intel Xeon).", "Together these used 61 vCPU-minutes."]}}